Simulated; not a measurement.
{"material": "amorphous SiO₂/largely crystalline HfO₂ with an oxide layer of 75% B and 25% La", "family": "dipole layers between amorphous silica and largely crystalline hafnia", "design": {"dopant": "B", "codopant": "La", "share": 25}, "added_cations_1e14_per_cm2": {"B": 5.44, "La": 1.81}, "method": "Learned potentials made this structure. NEP89 quenched the two films, and PET-MAD relaxed them, and then, with every mass set to 25 u, melted the middle of the stack at 5000 K, held it at 3200 K for 4.5 ps, cooled it to 1400 K in 9 ps and then to 100 K, and relaxed it. r²SCAN at 500 eV (PAW, Γ point, dipole correction) then relaxed it for up to 12 steps, towards 0.12 eV/Å. Atoms tagged 0 stayed where the potentials put them, and those tagged 2 moved as one body. The undoped stacks' and crystalline oxides' values were calculated beforehand in the DFT code, with the same PAW files. A threshold shift is the vacuum step of a blank, which is the same stack with a layer of HfO₂, less this stack's.", "check_against_measurements": "This method missed its check: for six elements, differences between mean shifts were 0.32 V off, where 0.25 was allowed and predicting no change gives 0.44. That supports a large change's direction, and not its size. The other quantities are unchecked.", "limits": "There is no silicon channel, gate metal or fixed charge, and the layer was put at the interface by hand. The potentials have no explicit long-range electrostatics. PET-MAD's energies favour large dipoles more than r²SCAN's do, so it probably exaggerates differences between layers. The slab's free faces can set its gap. The melt's height is fixed by an assumed volume for each oxide, which the added thickness mostly repeats.", "note": "This is one small glass. Its step scatters from glass to glass by 0.6 to 1.2 V, depending on the layer, so only the mean of many is a prediction. A state's shares are as the DFT code divides it among the atoms, and another division would give other shares.", "zero_of_the_shifts": "The blank only adds HfO₂ to HfO₂, which should shift nothing, yet its vacuum step lies 0.26 ± 0.05 V from that of the stack with no layer, for an unknown cause. So the zero of these shifts is unsure by about that much, and those from the blank were mostly more negative than the measured ones.", "threshold_shift_of_all_cells_V": {"mean": -0.348, "standard_error": 0.078, "cells": 126, "mean_from_the_stack_with_no_layer": -0.085}, "r2SCAN": {"vacuum_step_hafnia_less_silica_eV": -0.781, "slab_gap_eV": 3.681, "highest_filled_state_shares": {"O": 0.96, "Si": 0.0, "Hf": 0.04, "La": 0.0, "B": 0.0}, "lowest_empty_state_shares": {"O": 0.08, "Si": 0.0, "Hf": 0.04, "La": 0.88, "B": 0.0}, "threshold_shift_V": -1.044, "largest_force_left_eV_per_angstrom": 0.554, "dopants": {"B": {"effective_coordination_number": 2.96, "oxygen_bond_angstrom": 1.37, "share_of_its_oxygens_on_Si": 0.19, "share_of_its_oxygens_on_Hf": 0.69}, "La": {"effective_coordination_number": 4.45, "oxygen_bond_angstrom": 2.385, "share_of_its_oxygens_on_Si": 0.0, "share_of_its_oxygens_on_Hf": 0.89}}, "Si_O_Si_bridges": 45, "oxygens_on_one_Si": 6, "O_O_bonds": 0}, "structure_from_the_learned_potentials": {"cell_angstrom": [10.5, 10.5, 29.0], "elements": "O Si O O O O O O Si Si O O O Si O O O Si O O Si O O O Si Si O Si Si Si Si O O O O O O Si Si O Si O Si O O O O O Si Si O O O Si O O O Si O O Si O Si O O Si Si O O O O O Hf O O O Hf O O O O O O O O O Hf O Hf O O O O O O O Hf O O O O O Hf O Hf O O O Hf O Hf Hf Hf O O O Hf O Hf Hf O O O Hf Hf O Hf O Hf O O Hf O O O Hf O Hf Hf Hf O Hf O O La O B O O O O B B O O La O O O B O O B B", "tags": "11000011000111110101000110110001100010001001010111000100100101010110100021211122221122221212212211122111121222221212111121122122212211111212211111111111111111111111", "positions_angstrom": [[9.076, 4.368, 12.613], [0.865, 1.099, 9.487], [7.84, 9.416, 5.829], [8.157, 5.403, 7.619], [1.144, 0.239, 6.076], [3.814, 4.537, 5.817], [6.166, 8.895, 10.642], [6.356, 0.848, 9.963], [5.002, 1.686, 6.352], [2.759, 5.348, 6.779], [5.724, 2.92, 5.606], [4.932, 4.659, 12.389], [4.009, 9.778, 9.55], [2.908, 9.458, 10.734], [7.39, 5.999, 11.647], [8.549, 7.097, 16.958], [7.448, 3.324, 9.127], [8.954, 5.513, 11.516], [1.737, 1.59, 8.198], [3.949, 9.493, 12.051], [8.158, 5.497, 5.991], [0.932, 2.723, 5.878], [3.029, 6.828, 6.198], [9.232, 5.032, 9.985], [0.385, 8.049, 11.506], [9.995, 9.21, 8.882], [9.892, 8.613, 10.354], [1.487, 2.42, 12.053], [6.322, 9.556, 6.395], [4.019, 7.942, 6.814], [8.679, 4.283, 8.669], [5.298, 5.82, 10.148], [10.161, 6.623, 11.872], [1.177, 5.092, 6.678], [6.14, 9.698, 8.013], [0.122, 8.522, 5.833], [1.176, 3.748, 12.878], [4.744, 5.787, 8.676], [5.435, 4.437, 6.06], [9.903, 0.354, 8.931], [5.77, 5.902, 11.695], [5.652, 0.36, 5.735], [0.051, 3.935, 6.456], [3.158, 2.455, 11.968], [9.838, 3.474, 7.851], [5.149, 3.033, 10.36], [8.956, 8.503, 7.869], [1.753, 0.064, 10.422], [10.383, 10.42, 13.456], [6.15, 2.322, 9.294], [4.578, 7.365, 8.25], [5.369, 8.294, 5.982], [9.338, 4.465, 5.502], [5.471, 8.817, 12.107], [8.583, 6.984, 5.591], [2.973, 9.179, 6.723], [0.77, 2.333, 10.558], [1.333, 9.26, 6.68], [5.412, 1.902, 7.897], [6.419, 9.583, 13.187], [9.041, 8.372, 6.247], [5.269, 7.247, 12.458], [1.845, 1.586, 6.578], [6.737, 6.732, 18.612], [5.596, 4.886, 7.622], [4.673, 3.084, 11.912], [5.652, 9.94, 9.512], [3.397, 1.702, 6.169], [1.962, 8.099, 10.965], [3.217, 5.222, 8.362], [0.969, 8.95, 8.237], [6.674, 5.241, 5.362], [6.434, 7.709, 23.212], [0.807, 1.136, 12.871], [10.39, 5.97, 23.585], [0.943, 3.243, 18.434], [6.242, 0.782, 19.392], [9.808, 1.524, 17.364], [2.332, 9.467, 23.633], [5.137, 9.458, 23.582], [2.65, 4.211, 21.809], [10.431, 4.222, 21.622], [3.099, 4.228, 18.113], [10.425, 7.633, 15.576], [2.333, 5.961, 23.626], [7.906, 0.712, 21.821], [6.432, 0.71, 23.209], [7.578, 9.463, 23.638], [9.674, 4.26, 19.293], [10.437, 0.714, 21.625], [1.214, 0.142, 18.733], [10.382, 2.474, 23.576], [2.656, 0.712, 21.817], [6.24, 2.656, 19.807], [5.187, 7.704, 21.624], [7.909, 7.716, 21.828], [8.172, 1.55, 16.07], [4.288, 5.976, 19.95], [2.495, 9.069, 16.582], [5.18, 4.208, 21.616], [2.326, 2.466, 23.627], [5.625, 4.32, 17.69], [0.399, 9.193, 16.658], [4.668, 2.471, 15.076], [10.257, 4.267, 14.19], [10.439, 7.728, 21.633], [1.338, 4.184, 15.659], [7.903, 4.218, 21.816], [3.771, 5.961, 22.099], [7.574, 2.463, 23.627], [9.021, 5.966, 22.112], [1.183, 4.215, 23.205], [0.877, 2.43, 16.453], [5.186, 0.705, 21.621], [9.193, 2.393, 19.958], [5.136, 5.954, 23.577], [5.189, 7.772, 19.444], [5.699, 2.316, 12.944], [8.519, 7.92, 18.915], [4.802, 4.021, 19.463], [5.131, 2.462, 23.574], [9.126, 5.645, 15.247], [0.099, 10.421, 15.08], [1.188, 7.716, 23.215], [1.183, 0.715, 23.21], [3.508, 2.463, 20.026], [3.772, 9.462, 22.104], [7.578, 5.959, 23.636], [9.016, 2.467, 22.102], [9.046, 6.081, 19.888], [10.388, 9.474, 23.596], [3.767, 2.462, 22.098], [7.154, 1.077, 17.693], [5.875, 5.757, 15.543], [9.142, 9.48, 20.088], [7.14, 5.483, 16.994], [2.491, 1.373, 16.42], [6.428, 4.211, 23.204], [9.852, 0.591, 19.192], [9.025, 9.467, 22.116], [2.657, 7.714, 21.82], [2.949, 0.613, 19.506], [7.408, 10.497, 15.082], [6.702, 9.162, 19.424], [4.041, 4.618, 15.888], [0.395, 7.718, 18.314], [9.401, 6.802, 15.892], [3.784, 9.384, 20.014], [1.065, 5.464, 18.751], [8.598, 4.203, 17.695], [4.542, 0.709, 18.299], [3.169, 8.085, 17.249], [5.823, 2.538, 14.315], [8.751, 10.418, 13.123], [2.532, 6.898, 17.613], [4.337, 0.299, 16.053], [9.257, 9.582, 17.702], [7.004, 2.747, 14.966], [4.473, 8.24, 17.552], [1.82, 4.31, 18.426], [0.393, 9.017, 12.808], [9.784, 2.576, 15.068], [7.55, 10.16, 13.764], [1.313, 6.759, 18.249]]}, "structure_after_r2SCAN": {"cell_angstrom": [10.5, 10.5, 29.0], "elements": "O Si O O O O O O Si Si O O O Si O O O Si O O Si O O O Si Si O Si Si Si Si O O O O O O Si Si O Si O Si O O O O O Si Si O O O Si O O O Si O O Si O Si O O Si Si O O O O O Hf O O O Hf O O O O O O O O O Hf O Hf O O O O O O O Hf O O O O O Hf O Hf O O O Hf O Hf Hf Hf O O O Hf O Hf Hf O O O Hf Hf O Hf O Hf O O Hf O O O Hf O Hf Hf Hf O Hf O O La O B O O O O B B O O La O O O B O O B B", "tags": "11000011000111110101000110110001100010001001010111000100100101010110100021211122221122221212212211122111121222221212111121122122212211111212211111111111111111111111", "positions_angstrom": [[8.996, 4.175, 12.38], [0.855, 1.09, 9.468], [7.84, 9.416, 5.829], [8.157, 5.403, 7.619], [1.144, 0.239, 6.076], [3.814, 4.537, 5.817], [6.148, 8.903, 10.649], [6.364, 0.846, 9.956], [5.002, 1.686, 6.352], [2.759, 5.348, 6.779], [5.724, 2.92, 5.606], [4.888, 4.622, 12.339], [3.995, 9.777, 9.557], [2.876, 9.44, 10.724], [7.372, 5.992, 11.69], [8.096, 6.667, 16.591], [7.448, 3.324, 9.127], [8.926, 5.486, 11.483], [1.737, 1.59, 8.198], [3.906, 9.464, 12.053], [8.158, 5.497, 5.991], [0.932, 2.723, 5.878], [3.029, 6.828, 6.198], [9.218, 5.11, 9.932], [0.338, 8.026, 11.5], [9.995, 9.21, 8.882], [9.862, 8.589, 10.336], [1.429, 2.464, 11.984], [6.322, 9.556, 6.395], [4.019, 7.942, 6.814], [8.679, 4.283, 8.669], [5.321, 5.812, 10.137], [10.106, 6.607, 11.887], [1.177, 5.092, 6.678], [6.14, 9.698, 8.013], [0.122, 8.522, 5.833], [1.118, 3.83, 12.738], [4.744, 5.787, 8.676], [5.435, 4.437, 6.06], [9.903, 0.354, 8.931], [5.75, 5.871, 11.697], [5.652, 0.36, 5.735], [0.051, 3.935, 6.456], [3.099, 2.452, 11.933], [9.838, 3.474, 7.851], [5.114, 3.012, 10.32], [8.956, 8.503, 7.869], [1.74, 0.068, 10.424], [10.302, 10.438, 13.42], [6.153, 2.319, 9.285], [4.578, 7.365, 8.25], [5.369, 8.294, 5.982], [9.338, 4.465, 5.502], [5.433, 8.79, 12.1], [8.583, 6.984, 5.591], [2.973, 9.179, 6.723], [0.734, 2.344, 10.496], [1.333, 9.26, 6.68], [5.412, 1.902, 7.897], [6.333, 9.537, 13.226], [9.041, 8.372, 6.247], [5.224, 7.222, 12.434], [1.845, 1.586, 6.578], [6.207, 6.294, 18.165], [5.596, 4.886, 7.622], [4.626, 3.057, 11.862], [5.641, 9.943, 9.511], [3.397, 1.702, 6.169], [1.921, 8.086, 10.956], [3.217, 5.222, 8.362], [0.969, 8.95, 8.237], [6.674, 5.241, 5.362], [5.85, 7.297, 22.773], [0.666, 1.223, 12.838], [9.806, 5.558, 23.147], [0.533, 2.824, 18.111], [5.894, 0.329, 19.257], [9.574, 1.071, 17.036], [1.748, 9.054, 23.194], [4.553, 9.046, 23.143], [2.067, 3.799, 21.37], [9.847, 3.81, 21.183], [2.675, 3.818, 17.7], [9.907, 7.527, 15.238], [1.749, 5.549, 23.188], [7.322, 0.3, 21.382], [5.848, 0.297, 22.77], [6.994, 9.051, 23.2], [9.281, 3.862, 18.93], [9.853, 0.301, 21.186], [0.656, -0.43, 18.363], [9.798, 2.062, 23.137], [2.072, 0.299, 21.379], [5.727, 2.234, 19.472], [4.603, 7.291, 21.185], [7.325, 7.304, 21.389], [7.838, 1.744, 16.234], [3.763, 5.552, 19.519], [2.127, 8.695, 16.16], [4.596, 3.796, 21.177], [1.742, 2.053, 23.189], [5.199, 3.903, 17.298], [0.005, 8.916, 16.528], [4.456, 2.028, 14.947], [10.036, 3.926, 14.038], [9.855, 7.315, 21.194], [1.14, 3.612, 15.407], [7.319, 3.805, 21.377], [3.187, 5.548, 21.66], [6.99, 2.051, 23.188], [8.437, 5.554, 21.673], [0.599, 3.803, 22.767], [0.657, 1.828, 16.157], [4.602, 0.293, 21.182], [8.761, 2.061, 19.591], [4.552, 5.542, 23.139], [4.638, 7.363, 19.02], [5.608, 2.257, 12.896], [7.93, 7.505, 18.523], [4.324, 3.581, 19.06], [4.548, 2.049, 23.136], [8.988, 5.344, 14.948], [0.251, 10.41, 14.997], [0.605, 7.304, 22.777], [0.599, 0.303, 22.771], [3.031, 1.982, 19.547], [3.188, 9.05, 21.665], [6.994, 5.547, 23.198], [8.432, 2.054, 21.663], [8.526, 5.638, 19.435], [9.804, 9.062, 23.158], [3.183, 2.05, 21.659], [7.279, 0.684, 17.895], [5.376, 5.582, 15.246], [8.57, 9.046, 19.69], [6.667, 5.053, 16.557], [2.34, 0.93, 16.724], [5.845, 3.798, 22.765], [9.273, 0.182, 18.866], [8.441, 9.054, 21.677], [2.073, 7.302, 21.382], [2.555, 0.242, 18.689], [7.089, 10.759, 15.031], [6.184, 8.663, 19.089], [3.586, 4.315, 15.563], [0.073, 7.323, 17.919], [9.026, 6.559, 15.561], [3.27, 9.01, 19.505], [0.658, 5.067, 18.284], [8.16, 3.607, 17.27], [4.462, 0.18, 17.857], [2.796, 7.685, 16.764], [5.607, 2.392, 14.282], [8.657, 10.368, 13.248], [2.177, 6.475, 17.128], [4.13, -0.24, 15.694], [8.753, 9.097, 17.335], [6.629, 2.943, 15.0], [4.102, 7.848, 17.058], [1.39, 3.892, 17.993], [0.344, 9.068, 12.742], [9.407, 2.294, 14.909], [7.4, 10.236, 13.821], [0.961, 6.355, 17.8]]}, "run_times": ["melt and quench of 2 cells with the learned potential PET-MAD, 64 runs (164 atoms): 2,804 to 8,060 s each on 4 vCPUs (AMD EPYC, Intel Xeon).", "r²SCAN relaxation, 128 runs (164 atoms): 140 to 1,223 s each on 16 vCPUs (AMD EPYC, Intel Xeon).", "HSE06 single point, 4 runs (164 atoms): 433 to 554 s each on 16 vCPUs (AMD EPYC)."]}